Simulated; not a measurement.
{"material": "amorphous Hf₅₇La₄₃ oxide", "family": "amorphous high-κ oxides", "design": {"base": "Hf", "second": "La", "second_percent": 43, "third": null, "third_percent": 0, "fourth": null, "fourth_percent": 0, "nitrogen": 0}, "nominal_atomic_percent": {"Hf": 20.47, "La": 15.44, "O": 64.09}, "method": "One cell of this glass, which learned potentials quenched from the melt and DFT then relaxed. One cell's values scatter about the glass's. Springs kept the hot anions from pairing. So fast a quench leaves more disorder than a real glass has, and the composition may really crystallise or unmix. VASP then calculated the cells in r²SCAN+rVV10 at one k-point, without spin. A cell counts as relaxed if no force is over 0.15 eV/Å. A learned potential proposes how the ions follow a strain or a field, and directions in which it slides are pinned. That can leave one cell's modulus a fifth too high. The moduli are Voigt's averages, an upper bound. Neighbours are counted within 1.32 times the cation's usual distance to its three nearest anions, and their means are over the cations. The mean bond length averages each kind of bond's median. The formation energy is from the elements' crystals and molecules, whose runs had their own cutoff and k-meshes, with no correction. The electrons' responses are plain r²SCAN's. The spectrum is of independent electrons on a finer mesh, with the empty bands raised by HSE06's shift. Tauc's line is fitted where α is 30,000 to 200,000 per cm, and no gap is given where it ends well below the cells' lowest transitions. The index is at 633 nm, from ε∞ in a finite field, with that spectrum's dispersion.", "check_against_measurements": {"summary": "Against measurements on dense films and bulk glasses of oxides and oxynitrides, this method's mean error, and its root-mean-square error in a change, were: density 1% low and 5% (45 cases); Young's modulus 18% low and 21% (29 cases); index 1% high and 3% (34 cases); dielectric constant κ 3% low and 37% (76 cases); Tauc gap 13% low and 23% (31 cases, and 1 with no value). Over amorphous materials of all sorts, they were 1% high and 2% for 50 bond lengths, and 1% high and 13% for 53 coordination numbers. No formation energy or thermal conductivity was compared.", "properties": {"density": {"bar": "met", "least_change_taken_as_resolved": "12%"}, "Young's modulus": {"bar": "missed, with an error in a change of 21% (23% among films), against a bar of 11% and 64% for predicting no change", "least_change_taken_as_resolved": "26%"}, "refractive index": {"bar": "missed, with an error in a change of 4.1% among films, against a bar of 3.5% and 19% for predicting no change", "least_change_taken_as_resolved": "7%"}, "dielectric constant κ": {"bar": "missed, with an error in a change of 37% (45% among films), against a bar of 15% and 90% for predicting no change", "least_change_taken_as_resolved": "57%"}, "Tauc gap": {"bar": "missed, with an error in a change of 23%, against a bar of 9% and 39% for predicting no change", "least_change_taken_as_resolved": "26%"}, "mean bond length": {"bar": "missed, with an error in a change of 2.7% among films, against a bar of 2% and 22% for predicting no change", "least_change_taken_as_resolved": "4%"}, "mean coordination number": {"bar": "missed, with an error in a change of 13% (15% among films), against a bar of 10% and 69% for predicting no change", "least_change_taken_as_resolved": "17%"}}}, "known_limit": "In the comparison with measurements, five of nine films with much La or Zr had a calculated κ of 1.6 to 1.8 times the measured one, though two of LaLuO₃ had a third too little. So a rise in κ that comes from adding either may not be real.", "atoms_in_the_cell": {"Hf": 21, "La": 16, "O": 66}, "density_g_per_cm3": 8.047, "youngs_modulus_gpa": 102.506, "mean_coordination": 6.784, "mean_bond_length_angstrom": 2.302, "formation_energy_ev_per_atom": -3.75, "static_dielectric_constant": 24.614, "refractive_index": 2.081, "tauc_gap_ev": 5.071, "bulk_modulus_gpa": 84.012, "shear_modulus_gpa": 39.527, "electronic_dielectric_constant": 4.205, "hse06_gap_between_levels_at_gamma_ev": 4.934, "failures": [], "structure_from_the_learned_potential": {"cubic_cell_side_angstrom": 11.339, "positions_angstrom": {"Hf": [[7.362, 2.206, 4.46], [3.06, 0.341, 0.44], [7.638, 8.365, 0.685], [7.283, 7.249, 8.26], [6.373, 10.704, 2.549], [3.681, 2.056, 9.057], [11.3, 3.769, 8.125], [1.684, 8.757, 5.192], [5.811, 10.201, 8.965], [4.072, 7.8, 7.339], [6.21, 1.573, 0.214], [1.476, 0.126, 3.362], [2.474, 5.662, 1.367], [10.435, 11.272, 5.302], [1.097, 2.815, 0.604], [1.73, 8.767, 1.272], [9.374, 2.941, 10.664], [2.02, 9.302, 9.174], [2.735, 5.291, 9.315], [0.353, 0.81, 9.352], [9.566, 9.758, 9.145]], "La": [[7.826, 5.131, 2.253], [6.349, 4.862, 10.422], [11.054, 6.929, 7.017], [5.121, 7.394, 3.482], [7.826, 9.375, 5.877], [8.125, 5.205, 5.642], [10.324, 7.814, 3.277], [9.712, 11.327, 1.17], [11.122, 3.899, 3.947], [4.903, 4.062, 6.569], [10.543, 6.722, 10.884], [4.69, 7.924, 11.142], [1.985, 1.823, 6.244], [4.052, 2.958, 3.148], [8.324, 1.453, 7.78], [4.685, 11.031, 5.71]], "O": [[3.245, 7.623, 1.628], [0.899, 8.519, 10.788], [3.102, 3.516, 5.157], [0.696, 7.092, 4.93], [8.656, 7.174, 6.702], [8.799, 4.65, 0.027], [9.394, 3.63, 8.737], [1.158, 10.714, 5.457], [3.105, 0.761, 4.408], [3.95, 9.838, 8.016], [0.292, 1.666, 4.622], [2.626, 10.477, 1.976], [8.555, 0.644, 5.103], [10.763, 4.533, 6.341], [0.067, 2.782, 10.058], [11.185, 1.756, 7.538], [6.759, 5.351, 7.982], [1.402, 4.098, 2.208], [1.112, 9.165, 3.232], [6.086, 9.738, 4.316], [7.491, 2.317, 10.146], [6.391, 6.617, 1.076], [9.093, 7.11, 1.396], [9.329, 9.334, 11.118], [7.104, 6.542, 4.023], [0.632, 5.609, 8.779], [0.739, 6.936, 1.583], [3.143, 9.841, 10.861], [3.892, 5.273, 2.694], [10.076, 7.867, 8.904], [0.22, 10.197, 8.864], [2.278, 0.54, 8.792], [6.028, 3.792, 4.282], [2.927, 7.463, 9.288], [6.441, 11.227, 7.316], [6.519, 9.8, 10.8], [3.642, 8.511, 5.31], [5.948, 7.78, 6.54], [5.717, 8.976, 1.778], [4.277, 1.81, 7.138], [4.488, 3.924, 9.137], [7.54, 0.875, 1.504], [5.048, 0.734, 9.916], [9.648, 0.579, 9.902], [7.664, 7.066, 10.217], [2.092, 3.407, 8.294], [3.576, 5.859, 7.404], [7.338, 2.904, 6.335], [5.878, 0.975, 3.881], [9.54, 10.816, 7.221], [10.776, 11.142, 3.173], [8.174, 9.718, 2.23], [3.87, 5.687, 11.045], [1.713, 8.445, 7.233], [2.064, 1.589, 2.019], [0.926, 0.496, 11.309], [5.465, 8.059, 8.933], [5.919, 3.346, 0.928], [2.974, 2.266, 11.023], [4.885, 0.492, 1.364], [10.061, 9.291, 5.103], [7.693, 9.339, 8.399], [10.441, 2.456, 1.06], [1.546, 4.716, 11.08], [9.704, 5.718, 3.867], [8.778, 3.293, 3.654]]}}, "structure_relaxed_by_dft": {"cubic_cell_side_angstrom": 11.319, "positions_angstrom": {"Hf": [[7.365, 2.203, 4.46], [3.069, 0.351, 0.404], [7.636, 8.349, 0.716], [7.273, 7.253, 8.268], [6.377, 10.686, 2.547], [3.649, 2.067, 9.038], [11.271, 3.758, 8.098], [1.685, 8.745, 5.176], [5.781, 10.203, 8.957], [4.063, 7.791, 7.312], [6.209, 1.523, 0.206], [1.487, 0.144, 3.345], [2.474, 5.665, 1.358], [10.453, 11.261, 5.333], [1.075, 2.815, 0.59], [1.75, 8.768, 1.245], [9.336, 2.901, 10.616], [2.03, 9.308, 9.13], [2.72, 5.299, 9.275], [0.327, 0.789, 9.328], [9.518, 9.724, 9.162]], "La": [[7.849, 5.106, 2.256], [6.33, 4.828, 10.414], [11.024, 6.948, 6.999], [5.147, 7.352, 3.448], [7.833, 9.348, 5.867], [8.149, 5.19, 5.649], [10.318, 7.826, 3.251], [9.725, 11.302, 1.188], [11.16, 3.933, 3.96], [4.906, 4.054, 6.556], [10.597, 6.66, 10.874], [4.712, 7.888, 11.108], [1.995, 1.827, 6.218], [4.068, 2.936, 3.118], [8.305, 1.437, 7.746], [4.676, 10.993, 5.691]], "O": [[3.258, 7.615, 1.603], [0.922, 8.468, 10.743], [3.091, 3.52, 5.143], [0.717, 7.063, 4.924], [8.639, 7.169, 6.69], [8.748, 4.618, 11.309], [9.365, 3.597, 8.7], [1.186, 10.714, 5.471], [3.121, 0.764, 4.371], [3.919, 9.836, 7.979], [0.301, 1.676, 4.585], [2.609, 10.48, 1.937], [8.556, 0.653, 5.138], [10.717, 4.549, 6.331], [0.058, 2.767, 10.016], [11.155, 1.732, 7.489], [6.745, 5.355, 8.004], [1.414, 4.089, 2.192], [1.149, 9.155, 3.224], [6.086, 9.716, 4.304], [7.438, 2.291, 10.088], [6.357, 6.601, 1.182], [9.088, 7.079, 1.369], [9.328, 9.318, 11.137], [7.132, 6.531, 4.034], [0.619, 5.604, 8.738], [0.741, 6.942, 1.586], [3.142, 9.805, 10.842], [3.88, 5.274, 2.689], [9.914, 7.788, 8.922], [0.193, 10.14, 8.882], [2.256, 0.515, 8.805], [6.036, 3.791, 4.255], [2.94, 7.452, 9.251], [6.405, 11.224, 7.314], [6.545, 9.873, 10.786], [3.645, 8.501, 5.29], [5.95, 7.76, 6.539], [5.714, 8.984, 1.744], [4.264, 1.813, 7.127], [4.465, 3.915, 9.113], [7.555, 0.855, 1.498], [4.949, 0.719, 9.949], [9.605, 0.58, 9.893], [7.466, 7.092, 10.263], [2.067, 3.392, 8.277], [3.573, 5.843, 7.384], [7.316, 2.913, 6.33], [5.889, 0.974, 3.873], [9.537, 10.767, 7.232], [10.767, 11.09, 3.196], [8.187, 9.68, 2.275], [3.847, 5.668, 11.01], [1.705, 8.429, 7.215], [2.059, 1.595, 1.993], [0.896, 0.497, 11.291], [5.444, 8.1, 8.896], [5.912, 3.293, 0.936], [2.916, 2.288, 10.984], [4.865, 0.51, 1.388], [10.097, 9.264, 5.135], [7.663, 9.341, 8.387], [10.401, 2.451, 1.04], [1.479, 4.757, 11.047], [9.724, 5.72, 3.83], [8.803, 3.292, 3.69]]}}, "run_times": ["melt and quench on the learned potential PET-MAD-S 1.6 (with VASP's single points, to correct its pressure), 6 runs (103 atoms): 5,927 to 9,101 s each on 4 vCPUs (AMD EPYC).", "r²SCAN+rVV10 relaxation in VASP, 6 runs (103 atoms): 702 to 1,527 s each on 16 vCPUs (AMD EPYC, Intel Xeon).", "r²SCAN response to a field in VASP, 4 runs (103 atoms): 1,596 to 3,797 s each on 16 vCPUs (AMD EPYC, Intel Xeon).", "r²SCAN+rVV10 force constants in VASP, 4 runs (103 atoms): 1,064 to 2,229 s each on 16 vCPUs (AMD EPYC, Intel Xeon).", "r²SCAN+rVV10 elastic constants in VASP, 6 runs (103 atoms): 1,659 to 4,938 s each on 16 vCPUs (AMD EPYC, Intel Xeon).", "HSE06 levels in VASP, 4 runs (103 atoms): 371 to 652 s each on 16 vCPUs (AMD EPYC).", "r²SCAN optical spectrum in VASP, 4 runs (103 atoms): 1,037 to 1,834 s each on 16 vCPUs (AMD EPYC)."]}